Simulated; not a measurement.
{"formula": "Cs3Bi2", "space_group": "C2/c", "property": "lattice thermal conductivity", "of": {"temperature_K": 600}, "method": {"name": "the phonons' Boltzmann equation with three-phonon, four-phonon and isotope scattering but none by electrons or spins, and wave-like tunnelling between branches, on forces from r²SCAN+rVV10", "program": "The DFT code, phono3py 4.13 and FourPhonon 1.3, with our own scripts for the force constants", "known_error": "In our tests near 300 K, some in PBEsol, crystals that were too anharmonic for this method or had imaginary modes came out at 0.3 to 4 times the measured value."}, "notes": ["The forces are those of the ferromagnetic state that was calculated, at 0 K. Heat that the spins carry is left out, and so is their scattering of phonons. That scattering would lower the lattice's part, above all where the spins are disordered. In r²SCAN+rVV10 the crystal has no gap, or one of under 0.1 eV. Heat that electrons carry, which is most of a good metal's, is left out, and so is their scattering of phonons. In our test, InAs, InSb and black phosphorus, whose calculated gaps are under 0.1 eV, came within 13% of their measured conductivities. Cu, TiC and θ-TaN came within 15% of the lattice's part in published calculations that have that scattering, but W was 4 times as high. Al was about 2 to 3.5 times as high as published even without it. TiN, HfN, TaC and NbC, which were checked for their high values, were 4 to 9 times as high as published lattice parts.", "An element's sites are numbered in the order in which the structure lists them.", "The supercells' electrons are smeared by 0.2 eV, which weakens any anomaly that comes from the Fermi surface.", "Wavevectors q are in the reciprocal axes of the conventional cell.", "The vibrations are calculated without spin–orbit coupling, which can shift them with such heavy atoms."], "caution": "Some of these results are doubtful; see the notes after them.", "structure": {"cell": {"a": 10.02, "b": 10.197, "c": 10.182, "beta": 103.39}, "sites": [["Cs", "4e", 0, 0.1606, 0.25], ["Cs", "8f", 0.2155, 0.4503, 0.9889], ["Bi", "8f", 0.0963, 0.221, 0.6605]], "relaxed_in": "r²SCAN+rVV10", "starting_structure": "a measured one from the Crystallography Open Database"}, "values": {"conductivity_W_per_m_K": null}, "ground_state": {"method": "r²SCAN+rVV10", "program": "dft", "energy_above_hull_meV_per_atom": 22, "magnetic_order": "ferromagnetic", "kind_of_order_is_decided_in_this_method": false}, "notes_on_the_results": {"notes": ["The conductivity isn't settled, since in displacements as large as thermal motion's at 600 K the cubic forces are 46.5% of the harmonic ones, and we trust force constants of the lattice at rest only up to 30%. The fitted force constants give no imaginary phonon.", "Its phonons' widths are on average 11.7% of their frequencies, where we trust this perturbation theory only up to 8%. Without four-phonon scattering, whose calculated rates are unsure once they are so high, the mean width would be 5.9%. The solution itself came to 0.18 W/(m K), as a mean over directions. That and the figures below may be far off, and count as no values. In our tests, crystals that were too anharmonic mostly came out at 0.4 to 0.9 times their measured conductivities, but CuI at 4 times. The force constants were fitted to the forces in 142 randomly displaced supercells, without the long-range forces of Born charges, which need a gap.", "By direction, the solution came to 0.18 W/(m K) along a, 0.18 along b and 0.17 along c, and its principal values are 0.16, 0.18 and 0.21. The lowest lies 34° from c.", "The heat capacity is 0.82 MJ/(m³ K). In displacements as large as classical thermal motion's, the cubic forces are 46% of the harmonic ones. The strongest bonds set that figure, which says little of a loosely held atom. Over all the modes, most of which carry little heat, the phonons' widths are on average 11.7% of their frequencies, and would be 5.9% without four-phonon scattering. Four-phonon collisions make 22% of the scattering of those that carry the heat.", "Half of the heat is carried by phonons below 17 cm⁻¹, and nine tenths below 42, in a spectrum that reaches 128 and whose widest gap runs from 74 to 117. Half is carried by free paths of over 4.4 nm, in modes that hold 1.3% of the heat capacity. Half is carried by phonons that are faster than 0.99 km/s, and half by those that live longer than 4.1 ps. These medians follow whichever modes still carry the heat, so more scattering can raise them.", "By frequency, in steps of 10 cm⁻¹ from zero, the shares of the heat are 26, 35, 21, 6, 6 and 4%, with 2% above 60. By branch, counted from the lowest at each wavevector, the first 6 carry 27, 21, 29, 4, 2 and 1%, and the other 24 together 15%.", "These are the 8 modes with the largest shares of the heat on this mesh of 882 wavevectors, each with its number of equivalent wavevectors, its frequency, speed and lifetime, and their joint share: branch 3 at q = (0, 1/7, 0), ×2, 8 cm⁻¹, 1.7 km/s, 23 ps, 2.2%; branch 3 at q = (1/9, 0, 0), ×2, 7 cm⁻¹, 1.9 km/s, 23 ps, 1.9%; branch 3 at q = (1/9, 1/7, 0), ×4, 12 cm⁻¹, 1.9 km/s, 9.3 ps, 1.7%; branch 3 at q = (0, 0, 1/7), ×2, 10 cm⁻¹, 2.0 km/s, 13 ps, 1.6%; branch 3 at q = (1/9, 0, −1/7), ×2, 10 cm⁻¹, 1.8 km/s, 17 ps, 1.6%; branch 1 at q = (1/9, 0, 0), ×2, 4 cm⁻¹, 1.1 km/s, 57 ps, 1.6%; branch 3 at q = (0, 1/7, 1/7), ×4, 13 cm⁻¹, 1.9 km/s, 7.9 ps, 1.5%; branch 1 at q = (0, 1/7, 0), ×2, 5 cm⁻¹, 1.0 km/s, 39 ps, 1.4%. The modes nearest Γ also stand for the longer waves that the mesh misses, so their shares, and those of the lowest frequencies, depend on the mesh. The four-phonon rates are sampled at random, so the lifetime and share of a mode that is scattered mostly that way can be far off.", "It would be 25% higher without four-phonon scattering, the same with one isotope of each element, and the same by relaxation times, which treat every collision as resisting the flow. Tunnelling between modes gives 38% of it, or 0.07 W/(m K), which is left out of the shares of the heat above. Our own correction for the longest sound waves, which phono3py's mesh samples poorly, gives 7% of the conductivity. In grains of 100 nm, whose walls scatter every phonon, it is 0.17 W/(m K), or 94% as much. That includes 0.07 W/(m K) of tunnelling, which was calculated again with the walls' scattering added to the modes' widths. Of the heat in those grains, tunnelling aside, half is carried below 18 cm⁻¹ and nine tenths below 44, and the lowest three branches carry 76%. With tunnelling, the conductivity within such a grain is 0.17 W/(m K) along a, 0.17 along b and 0.16 along c. Tunnelling isn't calculated again for the mean values without four-phonon scattering and with one isotope of each element, but is held at 0.07 W/(m K).", "By the fitted force constants, the lowest optical mode at Γ is 27 cm⁻¹, with 84% of its kinetic energy on Bi and 16% on Cs; and the lowest mode of the waves that double the cell, at q = (0, 0, 1/2), is 15 cm⁻¹, with 58% of its kinetic energy on Bi and 42% on Cs (27% on Cs2 and 15% on Cs1). Under 40 cm⁻¹ the fit can be off by tens of cm⁻¹, and can hide a weak instability. A mode can be low because its atoms are heavy, so these shares needn't show which atom is held most loosely.", "At 600 K its phonons are strongly damped. Heat then also shifts their frequencies, which is left out, and can change the value by a third or more.", "A separate calculation of its harmonic spectrum, by frozen waves, found no imaginary mode at its own wavevectors.", "The remaining notes are on the crystal's structure and ground state.", "The magnetic order is undecided, since a rougher run with opposed spins, which are slight within the atomic spheres, ended near or below parallel spins and wasn't followed up. DFT often gives a metal weak moments that the real one lacks, so this one's may not be real.", "The moments vanish in a run with spin–orbit coupling, so the magnetic order that is given may exist only without it."]}, "run_times": {"this_property": ["Drawing of randomly displaced supercells: 2 s on 4 vCPUs (Intel Xeon).", "r²SCAN+rVV10 single point, 146 runs (spin-polarised): from 39 s (30 atoms, 24 k-points) to 4.1 min (50 atoms, 16 k-points) on 16 vCPUs, summing to 3.7 h.", "phono3py and FourPhonon, phonon Boltzmann transport with three-phonon scattering and randomly sampled four-phonon processes, after a fit of force constants to given forces (10 atoms, 882 three-phonon q-points): 4.9 min on 16 vCPUs (AMD EPYC).", "Together these used 61 vCPU-hours."]}}